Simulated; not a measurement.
{"formula": "YMnTeO6", "space_group": "C2/c", "property": "phonon spectrum", "method": {"name": "harmonic phonons by finite displacements in r²SCAN+U", "program": "The DFT code for the forces and phonopy 4.13 for the interpolation, with our own scripts for the force constants and sums", "known_error": "In our tests of r²SCAN on magnetic insulators, mostly with a U, the highest optical frequency at Γ, without any longitudinal shift, was typically 1% from the measured one and at worst 35% (17 crystals), and the entropy, which lacks the spins' part, up to 22% too low (4)."}, "notes": ["The force constants are from frozen waves at 6 distinct wavevectors, on a superlattice that is at least 10 Å across.", "The LO–TO splitting is from Born charges and ε∞ found by perturbation theory with PBEsol+U, on the crystal as relaxed in PBEsol+U, with a U of 3.9 eV on Mn, so the longitudinal modes and the highest frequency are less sure than the rest.", "The optical frequencies at Γ are without the shift of the longitudinal modes.", "The sums over the modes are given whether or not the crystal survives to each temperature, and leave out anharmonicity, thermal expansion and the spins' part.", "An instability between the calculated wavevectors could be missed, as could a weak one to a uniform strain.", "The Debye temperature is that of a Debye spectrum with the same mean frequency, and can lie far from the usual one, which rests on the sound waves.", "The dispersion's lines are in the reciprocal axes of the conventional cell, and run from Γ up to the wave that doubles the primitive cell. A point with * is interpolated, which is least sure for the lowest branches, and can make a real mode imaginary. At ζ = 0 the longitudinal modes have their shift for that direction.", "Wavevectors q are in the reciprocal axes of the conventional cell. After ≡ comes the shortest equivalent one.", "The values leave out spin–orbit coupling.", "The remaining notes are on the crystal's structure and ground state.", "In our tests on oxides, the gap in r²SCAN with a U missed measured ones by 0.5 eV on average, and was about as often too wide as too narrow.", "r²SCAN+U can choose the wrong magnetic order, or give one to a crystal that really has none.", "With a U, an order of the d orbitals can distort a crystal far more than it really does."], "caution": "Some of these results are doubtful; see the notes after them.", "values": {"has_imaginary_modes": false, "highest_frequency_cm-1": 766, "optical_frequencies_at_gamma_cm-1": [104, 106, 137, 142, 142, 147, 173, 175, 175, 177, 202, 226, 230, 232, 262, 262, 286, 288, 308, 309, 326, 330, 338, 340, 360, 363, 374, 407, 408, 414, 415, 425, 440, 510, 517, 532, 540, 565, 568, 583, 588, 589, 594, 602, 658, 665, 673, 676, 734, 740, 754], "highest_longitudinal_frequency_at_gamma_cm-1": 765, "frequencies_at_zone_boundary_cm-1": {"q = (1, 0, 0) ≡ (0, 1, 0)": [51, 88, 92, 127, 130, 137, 140, 144, 158, 160, 165, 191, 195, 204, 223, 238, 247, 251, 253, 255, 297, 297, 299, 300, 316, 332, 345, 346, 357, 358, 406, 412, 433, 435, 447, 447, 526, 529, 546, 560, 574, 577, 606, 607, 609, 620, 626, 627, 665, 683, 694, 727, 728, 762], "q = (0, 0, 1/2)": [63, 63, 65, 65, 95, 95, 156, 156, 162, 162, 177, 177, 203, 203, 225, 225, 246, 246, 279, 279, 304, 304, 319, 319, 334, 334, 358, 358, 364, 364, 410, 410, 418, 418, 435, 435, 513, 513, 541, 541, 576, 576, 587, 587, 587, 587, 652, 652, 670, 670, 737, 737, 752, 752], "q = (1/2, 1/2, 0)": [64, 98, 99, 107, 136, 139, 140, 145, 151, 158, 165, 191, 193, 213, 234, 234, 245, 245, 271, 277, 281, 286, 302, 309, 311, 320, 359, 362, 375, 378, 409, 416, 425, 431, 453, 457, 524, 527, 538, 538, 579, 590, 590, 600, 609, 613, 623, 647, 660, 684, 691, 730, 734, 750], "q = (1, 0, 1/2) ≡ (0, 1, 1/2)": [90, 90, 99, 99, 128, 128, 148, 148, 161, 161, 172, 172, 199, 199, 231, 231, 243, 243, 261, 261, 296, 296, 304, 304, 322, 322, 344, 344, 359, 359, 409, 409, 432, 432, 451, 451, 527, 527, 550, 550, 578, 578, 604, 604, 615, 615, 626, 626, 675, 675, 706, 706, 751, 751], "q = (1/2, 1/2, 1/2)": [94, 97, 100, 104, 122, 122, 138, 143, 150, 161, 178, 185, 199, 204, 230, 235, 243, 258, 276, 277, 284, 286, 296, 299, 319, 323, 353, 369, 372, 380, 412, 413, 425, 429, 450, 464, 525, 529, 534, 540, 582, 583, 592, 594, 611, 612, 629, 641, 667, 674, 705, 714, 746, 746]}, "dispersion_cm-1": {"(ζ, 0, 0)": {"ζ = 0": [0, 0, 0, 104, 106, 137, 142, 142, 154, 175, 175, 175, 181, 211, 226, 230, 232, 262, 286, 286, 305, 308, 309, 326, 336, 338, 339, 360, 363, 374, 408, 414, 414, 425, 440, 465, 510, 517, 540, 556, 565, 583, 588, 589, 590, 594, 648, 658, 665, 673, 708, 734, 740, 754], "ζ = 1/2*": [93, 100, 106, 119, 119, 127, 139, 143, 159, 159, 166, 183, 200, 205, 219, 227, 233, 242, 261, 280, 289, 298, 310, 321, 337, 338, 339, 346, 368, 373, 407, 414, 441, 442, 449, 450, 512, 516, 542, 547, 582, 589, 590, 597, 613, 614, 626, 639, 665, 675, 704, 724, 735, 750], "ζ = 1": [51, 88, 92, 127, 130, 137, 140, 144, 158, 160, 165, 191, 195, 204, 223, 238, 247, 251, 253, 255, 297, 297, 299, 300, 316, 332, 345, 346, 357, 358, 406, 412, 433, 435, 447, 447, 526, 529, 546, 560, 574, 577, 606, 607, 609, 620, 626, 627, 665, 683, 694, 727, 728, 762]}, "(0, ζ, 0)": {"ζ = 0": [0, 0, 0, 104, 106, 137, 142, 142, 147, 173, 175, 177, 198, 202, 228, 230, 236, 262, 262, 286, 288, 308, 319, 326, 330, 338, 340, 363, 365, 374, 407, 414, 415, 425, 430, 440, 517, 532, 540, 554, 568, 583, 588, 588, 594, 602, 626, 658, 673, 676, 692, 740, 754, 765], "ζ = 1/2*": [56, 76, 92, 109, 113, 135, 136, 148, 158, 167, 169, 173, 176, 201, 214, 228, 237, 258, 261, 284, 301, 305, 307, 327, 332, 338, 341, 347, 354, 357, 410, 421, 422, 436, 439, 440, 526, 528, 532, 558, 573, 579, 598, 599, 605, 609, 626, 642, 670, 678, 692, 732, 740, 766], "ζ = 1": [51, 88, 92, 127, 130, 137, 140, 144, 158, 160, 165, 191, 195, 204, 223, 238, 247, 251, 253, 255, 297, 297, 299, 300, 316, 332, 345, 346, 357, 358, 406, 412, 433, 435, 447, 447, 526, 529, 546, 560, 574, 577, 606, 607, 609, 620, 626, 627, 665, 683, 694, 727, 728, 762]}, "(0, 0, ζ)": {"ζ = 0": [0, 0, 0, 104, 106, 137, 142, 143, 155, 173, 175, 175, 193, 213, 226, 230, 232, 262, 267, 286, 308, 309, 312, 326, 332, 338, 339, 360, 363, 374, 408, 411, 414, 425, 428, 440, 510, 517, 540, 543, 565, 579, 583, 588, 589, 594, 645, 658, 665, 673, 734, 740, 743, 754], "ζ = 1/4*": [33, 33, 50, 90, 92, 128, 145, 152, 159, 170, 173, 177, 195, 217, 218, 231, 238, 256, 272, 285, 303, 309, 314, 324, 333, 335, 349, 360, 362, 371, 408, 412, 413, 423, 431, 439, 511, 516, 540, 543, 568, 581, 582, 587, 589, 592, 647, 657, 667, 673, 735, 739, 747, 754], "ζ = 1/2": [63, 63, 65, 65, 95, 95, 156, 156, 162, 162, 177, 177, 203, 203, 225, 225, 246, 246, 279, 279, 304, 304, 319, 319, 334, 334, 358, 358, 364, 364, 410, 410, 418, 418, 435, 435, 513, 513, 541, 541, 576, 576, 587, 587, 587, 587, 652, 652, 670, 670, 737, 737, 752, 752]}}, "density_of_states": {"bin_width_cm-1": 40, "percent_of_modes": [0, 2, 6, 10, 7, 6, 6, 8, 8, 3, 7, 4, 1, 6, 7, 6, 5, 3, 5, 0]}, "mean_frequency_cm-1": 381, "mean_frequency_by_element_cm-1": {"Y": 167, "Mn": 289, "Te": 257, "O": 453}, "debye_temperature_of_the_mean_frequency_K": 731, "widest_gap_cm-1": 14, "branch_groups": [{"branches": 30, "range_cm-1": [0, 380], "kinetic_energy_percent": {"O": 48, "Y": 20, "Mn": 16, "Te": 16}}, {"branches": 6, "range_cm-1": [394, 498], "kinetic_energy_percent": {"O": 88}}, {"branches": 18, "range_cm-1": [506, 766], "kinetic_energy_percent": {"O": 91}}], "zero_point_energy_meV_per_atom": 70.9, "vibrational_free_energy_meV_per_atom": {"50 K": 71, "100 K": 70, "200 K": 62, "298 K": 47, "600 K": -34, "1000 K": -196}, "vibrational_entropy_J_per_K_mol_atoms": {"50 K": 0.9, "100 K": 4.0, "200 K": 11.2, "298 K": 17.8, "600 K": 32.5, "1000 K": 44.6}, "isochoric_heat_capacity_J_per_K_mol_atoms": {"50 K": 2.3, "100 K": 6.9, "200 K": 14.3, "298 K": 18.5, "600 K": 22.9, "1000 K": 24.2}, "isochoric_specific_heat_at_298_K_J_per_g_K": 0.453, "mean_on_site_force_constant_N_per_m": {"Y": 177, "Mn": 338, "Te": 744, "O": 224}, "rms_displacement_along_one_axis_at_298_K_Å": {"Y": 0.07, "Mn": 0.066, "Te": 0.057, "O": 0.08}, "rms_displacement_along_one_axis_at_0_K_Å": {"Y": 0.037, "Mn": 0.038, "Te": 0.028, "O": 0.055}, "rms_displacement_by_axis_at_298_K_Å": {"Y": {"a": 0.074, "b": 0.072, "c": 0.063}, "Mn": {"a": 0.062, "b": 0.057, "c": 0.077}, "Te": {"a": 0.054, "b": 0.053, "c": 0.063}, "O": {"a": 0.079, "b": 0.078, "c": 0.083}}}, "structure": {"cell": {"a": 5.283, "b": 8.736, "c": 9.715, "beta": 91.46}, "sites": [["Y", "4a", 0, 0, 0], ["Mn", "4e", 0, 0.3294, 0.25], ["Te", "4e", 0, 0.6665, 0.25], ["O", "8f", 0.1361, 0.4978, 0.3592], ["O", "8f", 0.1565, 0.1881, 0.8679], ["O", "8f", 0.1889, 0.1737, 0.3541]], "relaxed_in": "r²SCAN+U (U = 1.7 eV on Mn)", "starting_structure": "a calculated one from the Open Quantum Materials Database"}, "ground_state": {"method": "r²SCAN+U", "program": "dft", "energy_above_hull_meV_per_atom": 0, "magnetic_order": "antiferromagnetic"}, "notes_on_the_results": {"notes": ["The zone's boundary is listed only where a wave doubles the cell. The softest mode there has 42% of its kinetic energy on Y, 32% on Te, 15% on O and 11% on Mn. Y moves furthest.", "The forces are those of its calculated antiferromagnetic order at 0 K.", "Its d or f orbitals are ordered, and how its modes split depends on which of their states the search found.", "The remaining notes are on the crystal's structure and ground state.", "The crystal's relaxation began in space group P-31c with 18 atoms in the primitive cell, and didn't keep that symmetry."]}, "run_times": {"this_property": ["r²SCAN+U single point, 134 runs (spin-polarised): from 52 s (36 atoms, 64 k-points) to 2.9 min (72 atoms, 32 k-points) on 16 vCPUs (AMD EPYC), summing to 4.0 h.", "PBEsol+U single point, 2 runs (36 atoms, 24 k-points, spin-polarised): 27 to 36 s each on 4 vCPUs (AMD EPYC).", "PBEsol+U single point (36 atoms, 90 k-points, spin-polarised): 27 s on 16 vCPUs (AMD EPYC).", "PBEsol+U search for the lowest filling of the orbitals (36 atoms, 6 k-points, spin-polarised, light settings): 12 s on 4 vCPUs (AMD EPYC).", "PBEsol+U relaxation (36 atoms, 24 k-points, spin-polarised, 7 steps): 32 s on 16 vCPUs (AMD EPYC).", "PBEsol+U single point with band energies, 3 runs (36 atoms, 90 k-points, spin-polarised): from 42 s (bands at 34 k-points) to 54 s (bands at 47 k-points) on 16 vCPUs (AMD EPYC), summing to 2.4 min.", "PBEsol+U DFPT permittivity and Born charges with their ground state (36 atoms, 45 k-points, further k-points of its own for the field's response, spin-polarised): 2.9 min on 16 vCPUs (AMD EPYC).", "phonopy, phonon spectrum and thermal properties from given force constants (18 atoms): 5 s on 4 vCPUs (AMD EPYC).", "phonopy, phonon density of states from given force constants (18 atoms): 2 s on 4 vCPUs (AMD EPYC).", "phonopy, phonon dispersion from given force constants (18 atoms): 2 s on 4 vCPUs (AMD EPYC).", "Together these used 66 vCPU-hours."]}}